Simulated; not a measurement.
{"formula": "Tl3TaS4", "space_group": "I-43m", "property": "relaxed structure and ground state", "method": {"name": "PBEsol", "program": "VASP 6.6.1", "in_general": "The crystal is relaxed with density functional theory in VASP, a plane-wave PAW code, using PBEsol, a GGA functional, with spin. DFT starts from a learned potential's guess (PET-MAD or PET-OMat) where that lies near the starting structure, and from the starting structure too where the guess goes far. A few collinear magnetic orders are tried wherever a moment survives, and the relaxation keeps the starting symmetry unless such an order lowers it. All this is at 0 K, for perfectly ordered crystals, without zero-point energy, spin–orbit coupling, a Hubbard U or long-range dispersion forces. VASP gives the energies, forces and stresses, and our own optimiser moves the atoms and the cell, with the stress corrected for the finite cutoff.", "caveats": ["Spin–orbit coupling, which is left out, may narrow this gap. In our tests on 202 insulators with thallium, pooled over methods from PBE and r²SCAN to hybrids and G₀W₀, it took 0.15 eV off the gap in the median, and up to 1.0."]}, "values": {"volume_Å3_per_atom": 27.44, "density_g_per_cm3": 6.98, "formation_energy_eV_per_atom": -0.629, "band_gap_eV": 2.4, "least_direct_gap_eV": 2.42, "magnetic_order": "none"}, "structure": {"cell": {"a": 7.6}, "sites": [["Tl", "6b", 0, 0.5, 0.5], ["Ta", "2a", 0, 0, 0], ["S", "8c", 0.1728, 0.1728, 0.1728]], "relaxed_in": "PBEsol", "starting_structure": "a measured one from the Crystallography Open Database", "before_relaxation": {"space_group": "I-43m", "cell": {"a": 7.67}, "sites": [["Tl", "6b", 0, 0.5, 0.5], ["Ta", "2a", 0, 0, 0], ["S", "8c", 0.18, 0.18, 0.18]]}}, "measured": ["Measured at an unlisted temperature: a = 7.670 Å (Crevecoeur, Acta Crystallographica 17, 757, 1964; COD 2310548). The relaxed volume is 2.7% smaller. In the measured cell, the relaxed fractional coordinates put every atom within 0.10 Å of its measured place. One Ta atom's 4 nearest S in the measured crystal lie at a mean of 2.39 Å, and in the relaxed one the same atoms lie at a mean of 2.27 Å. Either the calculation or the measurement may be at fault, since published coordinates are often much less sure than the cell."], "notes_on_the_results": {"notes": ["Relaxed Tl₃TaS₄: space group I-43m, 8 atoms in the primitive cell, 27.44 Å³ per atom, 6.98 g/cm³", "Neighbours: Tl has 4 S at 3.10 Å [TlS₄, with angles of 73 and 130°]. Ta has 4 S at 2.27 Å [TaS₄ tetrahedron]. S has 1 Ta at 2.27 Å and 3 Tl at 3.10 Å. The shortest Tl–Tl distance is 3.80 Å and Tl–Ta 3.80 Å.", "Formation energy: −0.629 eV per atom, from hcp Tl (space group P6_3/mmc), bcc Ta (space group Im-3m) and orthorhombic S₈ (space group Fddd).", "Magnetism: no moments survive from a start with parallel spins.", "Band gap (PBEsol): 2.40 eV, indirect, from N to H. The least direct gap is 2.42 eV, at N. Spin–orbit coupling, which is left out, may narrow this gap. In our tests on 202 insulators with thallium, pooled over methods from PBE and r²SCAN to hybrids and G₀W₀, it took 0.15 eV off the gap in the median, and up to 1.0."]}, "run_times": {"this_calculation": ["VASP, PBEsol single point (8 atoms, 3×3×3 k-mesh, spin-polarised, light settings): 24 s on 16 vCPUs (AMD EPYC).", "The learned potential PET-OMat, finite-difference Hessian to precondition DFT's relaxation, 2 runs (8 atoms): 9 to 13 s each on 4 vCPUs (AMD EPYC).", "VASP, PBEsol relaxation, 2 runs (8 atoms): 52 s (3×3×3 k-mesh, 4 steps) and 55 s (5×5×5 k-mesh, 3 steps) on 16 vCPUs (AMD EPYC).", "VASP, PBEsol single point with band energies (8 atoms, 4×4×4 k-mesh, bands at 68 k-points): 76 s on 16 vCPUs (AMD EPYC).", "Together these used 57 vCPU-minutes."]}}